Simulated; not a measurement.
{"formula": "La2YGa4", "space_group": "Immm", "property": "relaxed structure and formation energy", "method": {"name": "r²SCAN", "program": "dft", "known_error": "On alloys and other crystals with few anions or none in our tests, it missed measured formation enthalpies by 0.05 eV per atom and volumes by 1.5% on average. Its competing phases and elements may have used any of our builds. Put on one zero, their energies agreed within 0.13 meV per atom in nine of ten, but about one magnetic run in fifty ended in another state."}, "notes": ["A learned potential took the relaxation's first steps, and DFT finished it. No distortion of lower symmetry was looked for, except any that an order of spins or orbitals brings, so the crystal may be unstable against one.", "The hull is built from a list of measured and predicted phases of these elements, in the same method. Most of those were relaxed by a learned potential and then loosely by DFT, which in a few left the potential's cell as it was.", "In our tests the cohesive energies of 22 transition metals missed by 0.4 eV per atom on average, and a compound carries its elements' errors in proportion.", "The states at the Fermi level are averaged over about 0.1 eV.", "A label such as Ga1 counts that element's sites, in the structure's order.", "The formation energy is relative to double hcp La, hcp Y (ferromagnetic in r²SCAN, unlike the real metal; the moments lower that metal by about 40 meV per Y atom) and α-Ga.", "Our list of phases has no other structure of this formula, so none was compared."], "caution": "Some of these results are doubtful; see the notes after them.", "values": {"formation_energy_eV_per_atom": -0.714, "energy_above_hull_meV_per_atom": 53, "cohesive_energy_eV_per_atom": 4.05, "band_gap_eV": 0.0, "states_at_fermi_level_per_eV_per_atom": 0.7, "unenhanced_sommerfeld_coefficient_mJ_per_K2_per_mol_of_atoms": 1.65, "density_g_per_cm3": 6.11, "volume_Å3_per_atom": 25.05, "magnetic_order": "ferromagnetic", "kind_of_order_is_decided_in_this_method": false, "net_moment_μB_per_formula_unit": 0.88, "dimensions_of_bonding": 3, "is_polar": false, "nearest_neighbours_Å": {"Ga–Ga": 2.41, "La–Ga": 3.18, "Y–Ga": 3.26}, "neighbours": {"La": "7 Ga (4 at 3.18, 2 at 3.20 and 1 at 3.46 Å) and 4 La at 3.92 Å", "Y": "12 Ga (8 at 3.26 and 4 at 3.37 Å)", "Ga1": "2 Ga at 2.50 Å (114° apart), 5 La (4 at 3.18 and 1 at 3.46 Å) and 2 Y at 3.37 Å", "Ga2": "3 Ga (1 at 2.41 and 2 at 2.50 Å), 2 La at 3.20 Å and 4 Y at 3.26 Å"}, "lowest_mixture_of_other_formulas": [{"formula": "La2Ga3", "space_group": "Cmcm", "share_of_atoms": 0.714, "formation_energy_eV_per_atom": -0.768, "structure_is_from": "Alexandria"}, {"formula": "YGa", "space_group": "Cmcm", "share_of_atoms": 0.286, "formation_energy_eV_per_atom": -0.764, "structure_is_from": "the Materials Project"}], "energy_above_that_mixture_meV_per_atom": 53}, "structure": {"cell": {"a": 4.197, "b": 4.365, "c": 19.144}, "sites": [["La", "4i", 0, 0, 0.1851], ["Y", "2b", 0, 0.5, 0.5], ["Ga", "4i", 0, 0, 0.366], ["Ga", "4j", 0.5, 0, 0.4371]], "relaxed_in": "r²SCAN", "before_relaxation": {"source": "a calculated one from the Alexandria database", "space_group": "Immm", "cell": {"a": 4.224, "b": 4.356, "c": 19.137}, "sites": [["La", "4i", 0, 0, 0.1846], ["Y", "2b", 0, 0.5, 0.5], ["Ga", "4i", 0, 0, 0.3638], ["Ga", "4j", 0.5, 0, 0.4364]]}}, "notes_on_the_results": {"notes": ["The magnetic order is undecided, since a rougher run with opposed spins, which are slight within the atomic spheres, ended near or below parallel spins and wasn't followed up. DFT often gives a metal weak moments that the real one lacks, so this one's may not be real."]}, "run_times": {"relaxation_and_ground_state": ["The learned potential PET-MAD, first guess at the structure, which DFT may not use (7 atoms): 13 s on 4 vCPUs (AMD EPYC).", "r²SCAN single point, 7 runs (7 atoms): from 10 s (240 k-points, light settings) to 31 s (240 k-points, spin-polarised, light settings) on 4 vCPUs (AMD EPYC), summing to 2.5 min.", "r²SCAN single point, 10 runs (spin-polarised): from 15 s (7 atoms, 512 k-points) to 43 s (14 atoms, 128 k-points, light settings) on 16 vCPUs (AMD EPYC), summing to 5.0 min.", "r²SCAN relaxation (7 atoms, 243 k-points, spin-polarised, 6 steps): 21 s on 16 vCPUs (AMD EPYC).", "r²SCAN single point with band energies (7 atoms, 512 k-points, bands at 239 k-points, spin-polarised): 26 s on 16 vCPUs (AMD EPYC).", "Together these used 1.7 vCPU-hours."]}}